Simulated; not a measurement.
{"formula": "YSi2", "space_group": "P6/mmm", "property": "relaxed structure and ground state", "method": {"name": "rev-vdW-DF2", "program": "VASP 6.6.1", "in_general": "The crystal is relaxed with density functional theory in VASP, a plane-wave PAW code, using rev-vdW-DF2, a nonlocal van der Waals functional, with spin. DFT starts from a learned potential's guess (PET-MAD or PET-OMat) where that lies near the starting structure, and from the starting structure too where the guess goes far. A few collinear magnetic orders are tried wherever a moment survives, and the relaxation keeps the starting symmetry unless such an order lowers it. All this is at 0 K, for perfectly ordered crystals, without zero-point energy, spin–orbit coupling or a Hubbard U. VASP gives the energies, forces and stresses, and our own optimiser moves the atoms and the cell, with the stress corrected for the finite cutoff.", "caveats": ["The real crystal lacks some of its Si. This is the ideal structure, with none missing."]}, "structure": {"cell": {"a": 4.093, "c": 3.931}, "sites": [["Y", "1a", 0, 0, 0], ["Si", "2d", "1/3", "2/3", 0.5]], "relaxed_in": "rev-vdW-DF2", "starting_structure": "a calculated one from the Materials Project", "before_relaxation": {"space_group": "P6/mmm", "cell": {"a": 4.075, "c": 3.99}, "sites": [["Y", "1a", 0, 0, 0], ["Si", "2d", "1/3", "2/3", 0.5]]}}, "values": {"volume_Å3_per_atom": 19.01, "density_g_per_cm3": 4.22, "formation_energy_eV_per_atom": -0.546, "band_gap_eV": 0.0, "magnetic_order": "none"}, "notes_on_the_results": {"notes": ["Relaxed YSi₂: space group P6/mmm, 3 atoms in the primitive cell, 19.01 Å³ per atom, 4.22 g/cm³", "Neighbours: Y has 12 Si at 3.07 Å. Si has 3 Si at 2.36 Å and 6 Y at 3.07 Å. The shortest Y–Y distance is 3.93 Å.", "Formation energy: −0.546 eV per atom, from hcp Y (space group P6_3/mmc) and Si (space group Fd-3m).", "Magnetism: no moments. No lower state came from starting with parallel spins.", "Band gap (rev-vdW-DF2): none, so it is a metal. The density of states at the Fermi level, averaged over about 0.1 eV, is 0.67 per eV per atom."]}, "run_times": {"this_calculation": ["VASP, rev-vdW-DF2 single point, 3 runs (3 atoms, light settings): from 13 s (5×5×5 k-mesh, spin-polarised) to 27 s (8×8×8 k-mesh, spin-polarised) on 16 vCPUs, summing to 62 s.", "The learned potential PET-OMat, finite-difference Hessian to precondition DFT's relaxation, 2 runs (3 atoms): 6 to 7 s each on 4 vCPUs (Intel Xeon).", "VASP, rev-vdW-DF2 relaxation, 2 runs (3 atoms): 31 s (392 k-points, 3 steps) and 1.8 min (2,366 k-points, 4 steps) on 16 vCPUs (AMD EPYC).", "VASP, rev-vdW-DF2 single point with band energies (3 atoms, 10×10×10 k-mesh, bands at 188 k-points): 29 s on 16 vCPUs (AMD EPYC).", "Together these used 62 vCPU-minutes."]}}